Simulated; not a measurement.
{"formula": "MnNi2RhN", "space_group": "P4/mmm", "property": "relaxed structure and formation energy", "method": {"name": "r²SCAN", "program": "dft", "known_error": "On magnetic metals in our tests, it missed measured formation enthalpies by 0.08 eV per atom and volumes by 2% on average. Its competing phases and elements may have used any of our builds. Put on one zero, their energies agreed within 0.13 meV per atom in nine of ten, but about one magnetic run in fifty ended in another state."}, "notes": ["A learned potential took the relaxation's first steps, and DFT finished it. No distortion of lower symmetry was looked for, except any that an order of spins or orbitals brings, so the crystal may be unstable against one.", "The hull is built from a list of measured and predicted phases of these elements, in the same method. Most of those were relaxed by a learned potential and then loosely by DFT, which in a few left the potential's cell as it was.", "In our tests the cohesive energies of 22 transition metals missed by 0.4 eV per atom on average, and a compound carries its elements' errors in proportion.", "The states at the Fermi level are averaged over about 0.1 eV.", "Our list of phases has no other structure of this formula, so none was compared.", "The calculation leaves out spin–orbit coupling, which is strong on Rh, and can change or remove the moments, and with them the order and any gap.", "r²SCAN can give a metal moments that are too large, or that the real one lacks, and can choose the wrong order."], "structure": {"cell": {"a": 3.764, "c": 3.892}, "sites": [["Mn", "1a", 0, 0, 0], ["Ni", "2e", 0, 0.5, 0.5], ["Rh", "1c", 0.5, 0.5, 0], ["N", "1b", 0, 0, 0.5]], "relaxed_in": "r²SCAN", "before_relaxation": {"source": "a calculated one from the Alexandria database", "space_group": "P4/mmm", "cell": {"a": 3.784, "c": 3.899}, "sites": [["Mn", "1a", 0, 0, 0], ["Ni", "2e", 0, 0.5, 0.5], ["Rh", "1c", 0.5, 0.5, 0], ["N", "1b", 0, 0, 0.5]]}}, "values": {"formation_energy_eV_per_atom": -0.148, "energy_above_hull_meV_per_atom": 89, "cohesive_energy_eV_per_atom": 4.7, "band_gap_eV": 0.0, "states_at_fermi_level_per_eV_per_atom": 0.69, "unenhanced_sommerfeld_coefficient_mJ_per_K2_per_mol_of_atoms": 1.63, "density_g_per_cm3": 8.71, "volume_Å3_per_atom": 11.03, "magnetic_order": "ferrimagnetic", "kind_of_order_is_decided_in_this_method": true, "net_moment_μB_per_formula_unit": 0.39, "dimensions_of_bonding": 3, "is_polar": false, "nearest_neighbours_Å": {"Ni–N": 1.88, "Mn–N": 1.95, "Mn–Rh": 2.66}, "neighbours": {"Mn": "2 N at 1.95 Å (180° apart), 4 Rh at 2.66 Å and 8 Ni at 2.71 Å", "Ni": "2 N at 1.88 Å (180° apart), 4 Ni at 2.66 Å, 4 Mn at 2.71 Å and 4 Rh at 2.71 Å", "Rh": "4 Mn at 2.66 Å and 8 Ni at 2.71 Å [cuboctahedron]", "N": "4 Ni at 1.88 Å and 2 Mn at 1.95 Å [NNi₄Mn₂ octahedron]"}, "shortest_distances_of_other_pairs_Å": {"Mn–Mn": 3.76, "Rh–Rh": 3.76}, "lowest_mixture_of_other_formulas": [{"formula": "NiMn2N2", "space_group": "I4/mmm", "share_of_atoms": 0.5, "formation_energy_eV_per_atom": -0.473, "structure_is_from": "the Materials Project"}, {"formula": "Ni4Rh", "space_group": "I4/m", "share_of_atoms": 0.375, "formation_energy_eV_per_atom": -0.002, "structure_is_from": "Alexandria"}, {"formula": "Rh", "share_of_atoms": 0.125}], "energy_above_that_mixture_meV_per_atom": 89}, "notes_on_the_results": {"notes": ["The formation energy is relative to antiferromagnetic δ-Mn (lower in r²SCAN than its usual form), ferromagnetic fcc Ni, fcc Rh and N₂ molecules.", "In its magnetic order, a distortion shifts atoms by up to 0.02 Å, which is averaged out in the structure that is given. Before that averaging, half of Mn has 2 N at 1.94 Å and half has 2 N at 1.94 and 1.96 Å."]}, "run_times": {"relaxation_and_ground_state": ["The learned potential PET-OMat, first guess at the structure, which DFT may not use (5 atoms): 9 s on 4 vCPUs (Intel Xeon).", "r²SCAN single point, 14 runs (spin-polarised): from 9 s (5 atoms, 144 k-points) to 38 s (10 atoms, 320 k-points, light settings) on 4 vCPUs (Intel Xeon), summing to 3.8 min.", "r²SCAN single point, 3 runs (20 atoms, spin-polarised): from 12 s (196 k-points, light settings) to 26 s (392 k-points) on 16 vCPUs, summing to 60 s.", "r²SCAN relaxation (5 atoms, 686 k-points, spin-polarised, 5 steps): 20 s on 4 vCPUs (Intel Xeon).", "r²SCAN relaxation, 2 runs (spin-polarised): 15 s (10 atoms, 384 k-points, 5 steps) and 52 s (20 atoms, 196 k-points, 6 steps) on 16 vCPUs (Intel Xeon).", "r²SCAN single point with band energies (20 atoms, 392 k-points, bands at 123 k-points, spin-polarised): 65 s on 16 vCPUs (Intel Xeon).", "Together these used 68 vCPU-minutes."]}}